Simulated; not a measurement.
{"formula": "EuSn3I8", "space_group": "R-3m", "property": "magnetic ordering temperature, exchange couplings and magnons", "method": {"name": "r²SCAN+U (U = 5.4 eV on Eu) linear response, with a classical Monte Carlo", "program": "The DFT code and UppASD 6.0.2", "known_error": "It gave 0.5 to 2.9 times the measured one, and came within a quarter for none."}, "notes": ["These values belong to the calculated collinear order, which may well not be the real one, and another order would have others.", "The spins are turned slightly, with all the electrons free to relax, and the energy is mapped on E = −Σ J e·e over pairs of unit vectors, so a positive J favours parallel spins.", "The Curie–Weiss temperature is much rougher than an ordering temperature, and can have the wrong sign where couplings compete.", "A coupling's neighbours are the number of such pairs that an atom of its first site has, on average.", "With the same couplings, quantum spins S would have mean-field and Curie–Weiss temperatures (S + 1)/S times as large as these classical ones.", "The model leaves out the spins' dipolar energy, which matters where they order at a few kelvin.", "With a U the couplings and magnons may still be too strong. Classical spins order too low, which can hide that in the temperature.", "The values leave out spin–orbit coupling.", "The remaining notes are on the crystal's structure and ground state.", "r²SCAN can make the volume of a compound of divalent Eu 5% too small.", "r²SCAN puts europium's filled 4f states too high, so the real gap may be much wider than r²SCAN's.", "The ground state's two gaps alone don't show whether spin–orbit coupling has inverted the bands.", "With spin–orbit coupling a gap in r²SCAN+rVV10 is usually too narrow, unless the bands are inverted, so it needn't be nearer the real one than the gap without.", "r²SCAN+rVV10 can choose the wrong magnetic order, or give one to a crystal that really has none."], "caution": "Some of these results are doubtful; see the notes after them.", "values": {"curie_temperature_K": 4.2, "mean_field_temperature_K": 9.0, "curie_weiss_temperature_K": 9.0, "model_keeps_the_order": true, "magnon_bandwidth_meV": 1.0, "mean_spins_with_what_they_induce_μB": {"Eu": 7.0}, "chief_couplings": [{"pair": "Eu–Eu", "distance_Å": 4.51, "neighbours": 6, "J_meV": 0.39}]}, "structure": {"cell": {"a": 4.514, "c": 84.351}, "sites": [["Eu", "3a", 0, 0, 0], ["Sn", "3b", 0, 0, 0.5], ["Sn", "6c", 0, 0, 0.0838], ["I", "6c", 0, 0, 0.1885], ["I", "6c", 0, 0, 0.2713], ["I", "6c", 0, 0, 0.3557], ["I", "6c", 0, 0, 0.4389]], "relaxed_in": "r²SCAN+rVV10", "starting_structure": "a calculated one, made by putting other elements into a structure from the Materials Project or the Crystallography Open Database and relaxing it with the learned potential PET-OMat"}, "ground_state": {"method": "r²SCAN+rVV10", "program": "dft", "energy_above_hull_meV_per_atom": 5, "magnetic_order": "ferromagnetic", "kind_of_order_is_decided_in_this_method": false}, "notes_on_the_results": {"notes": ["Europium's couplings are weak, so they can be sensitive to the PAW data, to the U, and to the orbitals on which that acts, which here are orthogonalised pseudo-atomic ones.", "In this calculation it is an insulator.", "All of one atom's couplings add up to: Eu +2.32 meV. The model fades them out between 7 and 14 Å, and each sum is of the faded ones, though the chief couplings are given whole.", "In the model this order is stable against every small turn, so no spiral, canting or other order lies lower.", "In one direction its order has next to no stiffness, since its layers or chains are hardly coupled or since couplings cancel, and a lone layer or chain of such spins never quite orders. So the Monte Carlo's figure is only an estimate: the temperature at which the order spreads across the finite sample that was simulated, or across one of its layers. Whether and where the real crystal orders would depend on its anisotropy and on quantum fluctuations, which are left out.", "The magnons are from linear spin-wave theory without anisotropy, and some spins twist almost freely, at least in one direction, so no stiffness is given for the long waves.", "The response is on a k-mesh of 49 points, with a smearing of 0.05 eV.", "The remaining notes are on the crystal's structure and ground state.", "The magnetic order is undecided, since the lowest states are too close to rank with confidence."]}, "run_times": {"this_property": ["r²SCAN+U single point (12 atoms, 49 k-points, spin-polarised, light settings): 25 s on 4 vCPUs (Intel Xeon).", "r²SCAN+U single point with exchange couplings (12 atoms, 49 k-points, spin-polarised): 4.9 min on 4 vCPUs (Intel Xeon).", "UppASD, classical Heisenberg Monte Carlo temperature scan with the model's ground state and spin waves (1 spin and 18 couplings per cell, supercells of some thousands of spins): 86 s on 2 vCPUs (AMD EPYC).", "Together these used 24 vCPU-minutes."]}}